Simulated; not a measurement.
{"formula": "Sr5Mo2N7", "space_group": "P-1", "property": "spin–orbit splittings at the band edges", "method": {"name": "r²SCAN with spin–orbit coupling", "program": "dft", "known_error": "In our tests on 11 semiconductors with no atom heavier than tellurium, r²SCAN's split-off energies were typically 5% under the measured ones (in Carrier and Wei, arXiv:cond-mat/0403409), while its gaps are usually too narrow, and its spin splittings have had only one test against measurement (Sakano et al., arXiv:1205.3005)."}, "notes": ["The bands, and so the gap, were made self-consistent with spin–orbit coupling, with no atom moved.", "The crystal has an inversion, which with time reversal keeps every level twofold, so no band's spins are split.", "Coordinates of k are in the reciprocal axes of the conventional cell.", "The remaining notes are on the crystal's structure and ground state.", "The gap in r²SCAN is typically 20 to 30% too narrow, by our tests."], "values": {"r²SCAN_gap_without_the_coupling_eV": 1.42, "r²SCAN_gap_with_the_coupling_eV": 1.42, "valence_top_at": "zone-boundary point k = (0.5, 0, 0.5)", "conduction_bottom_at": "zone-boundary point k = (0.5, 0, 0.5)", "valence_spin_splitting_meV": 0, "valence_spin_splitting_coefficient_α_eV_Å": 0, "conduction_spin_splitting_meV": 0, "conduction_spin_splitting_coefficient_α_eV_Å": 0}, "structure": {"cell": {"a": 6.453, "b": 9.26, "c": 9.316, "alpha": 64.71, "beta": 83.38, "gamma": 89.38}, "sites": [["Sr", "2i", 0.0959, 0.2087, 0.4241], ["Sr", "2i", 0.2057, 0.4158, 0.6483], ["Sr", "2i", 0.237, 0.0115, 0.0595], ["Sr", "2i", 0.3473, 0.5904, 0.1746], ["Sr", "2i", 0.3972, 0.845, 0.7383], ["Mo", "2i", 0.0783, 0.3563, 0.0252], ["Mo", "2i", 0.3802, 0.785, 0.4134], ["N", "2i", 0.0318, 0.5518, 0.8234], ["N", "2i", 0.0892, 0.8082, 0.9645], ["N", "2i", 0.15, 0.6729, 0.3989], ["N", "2i", 0.2694, 0.9491, 0.4584], ["N", "2i", 0.3476, 0.2991, 0.0514], ["N", "2i", 0.451, 0.1359, 0.783], ["N", "2i", 0.4672, 0.3465, 0.4223]], "relaxed_in": "r²SCAN", "starting_structure": "a measured one from the Crystallography Open Database"}, "ground_state": {"method": "r²SCAN", "program": "dft", "energy_above_hull_meV_per_atom": 0, "magnetic_order": "none"}, "notes_on_the_results": {"notes": ["Without the coupling, neither edge is a threefold level that lies clear of the other bands, so no split-off energy is given."]}, "run_times": {"this_property": ["r²SCAN+SOC single point with band energies (28 atoms, 24 k-points, with a search for the band edges over many further k-points): 35 s on 16 vCPUs (AMD EPYC)."]}}